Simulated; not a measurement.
{"material": "amorphous SiO₂/largely crystalline HfO₂ with an oxide layer of 75% Ba and 25% Ca", "family": "dipole layers between amorphous silica and largely crystalline hafnia", "design": {"dopant": "Ca", "codopant": "Ba", "share": 75}, "added_cations_1e14_per_cm2": {"Ba": 5.44, "Ca": 1.81}, "method": "Learned potentials made this structure. NEP89 quenched the two films, and PET-MAD relaxed them, and then, with every mass set to 25 u, melted the middle of the stack at 5000 K, held it at 3200 K for 4.5 ps, cooled it to 1400 K in 9 ps and then to 100 K, and relaxed it. r²SCAN at 500 eV (PAW, Γ point, dipole correction) then relaxed it for up to 12 steps, towards 0.12 eV/Å. Atoms tagged 0 stayed where the potentials put them, and those tagged 2 moved as one body. The undoped stacks' and crystalline oxides' values were calculated beforehand in the DFT code, with the same PAW files. A threshold shift is the vacuum step of a blank, which is the same stack with a layer of HfO₂, less this stack's.", "check_against_measurements": "This method missed its check: for six elements, differences between mean shifts were 0.32 V off, where 0.25 was allowed and predicting no change gives 0.44. That supports a large change's direction, and not its size. The other quantities are unchecked. No measured shift was compared for Ba. No measured shift was compared for Ca.", "limits": "There is no silicon channel, gate metal or fixed charge, and the layer was put at the interface by hand. The potentials have no explicit long-range electrostatics. PET-MAD's energies favour large dipoles more than r²SCAN's do, so it probably exaggerates differences between layers. The slab's free faces can set its gap. The melt's height is fixed by an assumed volume for each oxide, which the added thickness mostly repeats.", "note": "This is one small glass. Its step scatters from glass to glass by 0.6 to 1.2 V, depending on the layer, so only the mean of many is a prediction. A state's shares are as the DFT code divides it among the atoms, and another division would give other shares.", "zero_of_the_shifts": "The blank only adds HfO₂ to HfO₂, which should shift nothing, yet its vacuum step lies 0.26 ± 0.05 V from that of the stack with no layer, for an unknown cause. So the zero of these shifts is unsure by about that much, and those from the blank were mostly more negative than the measured ones.", "threshold_shift_of_all_cells_V": {"mean": -1.33, "standard_error": 0.085, "cells": 128, "mean_from_the_stack_with_no_layer": -1.065}, "r2SCAN": {"vacuum_step_hafnia_less_silica_eV": -1.068, "slab_gap_eV": 3.905, "highest_filled_state_shares": {"O": 0.94, "Si": 0.03, "Hf": 0.0, "Ba": 0.03, "Ca": 0.0}, "lowest_empty_state_shares": {"O": 0.4, "Si": 0.0, "Hf": 0.59, "Ba": 0.0, "Ca": 0.0}, "threshold_shift_V": 0.052, "largest_force_left_eV_per_angstrom": 0.076, "dopants": {"Ba": {"effective_coordination_number": 5.22, "oxygen_bond_angstrom": 2.672, "share_of_its_oxygens_on_Si": 0.68, "share_of_its_oxygens_on_Hf": 0.44}, "Ca": {"effective_coordination_number": 4.93, "oxygen_bond_angstrom": 2.327, "share_of_its_oxygens_on_Si": 0.73, "share_of_its_oxygens_on_Hf": 0.55}}, "Si_O_Si_bridges": 39, "oxygens_on_one_Si": 18, "O_O_bonds": 0}, "structure_from_the_learned_potentials": {"cell_angstrom": [10.5, 10.5, 30.0], "elements": "O Si O O O Si Si Si Si O O Si O O O O Si O O O O O O Si O Si O O O O O Si O O O O Si O O Si O O Si O Si Si O O O Si Si Si Si O Si Si O Si O O O Si Si O O O O O O O O O O Hf O O O Hf Hf Hf O O O Hf O O O O Hf Hf Hf Hf O Hf Hf O O O O O Hf Hf O O O Hf Hf Hf O O O O O O O Hf O O O O O O O Hf O O Hf Hf Hf O O Hf O O O O Hf O O O O O O Hf O Ba Ca O O O Ba O Ba O O Ba Ba Ca O Ba", "tags": "1001110111111100000110001101011101111010101110000101000111010000011100012222111221212111111121221122212122212222111211122112121221112211221122121111111111111111", "positions_angstrom": [[2.759, 6.937, 13.247], [4.524, 10.298, 6.153], [1.972, 4.996, 6.699], [3.337, 10.169, 10.369], [6.902, 5.661, 13.418], [5.645, 1.685, 12.857], [3.104, 3.962, 7.269], [9.686, 8.15, 15.434], [7.723, 10.298, 11.539], [1.141, 8.816, 10.144], [9.962, 7.798, 16.987], [1.858, 9.917, 11.101], [6.459, 0.803, 11.698], [9.022, 4.335, 13.246], [4.598, 0.019, 7.791], [3.506, 0.895, 5.49], [0.924, 6.164, 7.164], [7.426, 4.479, 6.546], [9.435, 8.549, 8.863], [0.344, 7.536, 14.325], [8.703, 0.012, 12.807], [1.912, 10.171, 7.095], [0.801, 6.593, 8.734], [9.848, 1.529, 6.497], [2.443, 8.93, 15.143], [8.865, 1.162, 18.475], [3.828, 8.836, 5.929], [7.735, 0.938, 15.194], [4.62, 3.964, 6.602], [6.707, 2.888, 13.349], [1.882, 9.192, 12.602], [0.029, 7.703, 9.724], [3.237, 8.404, 8.448], [7.414, 4.21, 11.168], [7.273, 8.757, 18.988], [2.054, 3.839, 12.222], [1.875, 8.157, 13.881], [7.57, 10.186, 7.746], [4.365, 5.082, 12.718], [2.565, 8.672, 6.973], [10.21, 1.67, 14.234], [9.697, 3.078, 6.904], [7.454, 4.248, 12.846], [7.29, 8.682, 11.483], [6.151, 7.807, 10.662], [2.15, 1.126, 6.373], [9.974, 0.565, 7.81], [9.91, 5.659, 6.78], [6.497, 2.114, 7.133], [4.371, 6.667, 13.066], [7.138, 0.727, 6.563], [9.049, 0.561, 14.379], [8.919, 4.444, 7.252], [8.658, 4.427, 8.871], [4.135, 9.626, 9.076], [7.242, 4.876, 9.699], [5.49, 8.845, 9.612], [3.496, 3.686, 12.884], [6.092, 4.233, 8.748], [1.214, 0.809, 11.399], [2.488, 2.455, 7.269], [8.942, 10.105, 8.629], [6.124, 3.7, 7.205], [1.508, 7.546, 6.49], [8.492, 1.073, 5.718], [6.874, 6.479, 9.994], [8.563, 0.158, 10.152], [10.062, 6.871, 10.978], [3.309, 4.565, 8.734], [6.03, 0.002, 5.617], [0.724, 1.404, 5.64], [4.934, 7.34, 11.666], [3.722, 2.704, 22.692], [5.472, 3.821, 22.973], [0.225, 5.231, 22.491], [5.465, 5.192, 24.442], [0.562, 4.557, 18.534], [7.201, 10.348, 20.308], [7.29, 4.88, 20.24], [7.225, 1.238, 24.083], [7.223, 10.482, 22.501], [8.316, 7.354, 15.04], [1.971, 10.442, 24.455], [5.323, 2.545, 19.053], [7.219, 7.955, 22.684], [9.042, 9.188, 20.836], [2.639, 5.399, 16.279], [7.25, 0.822, 18.299], [3.823, 10.428, 20.294], [5.389, 7.874, 19.007], [1.936, 3.063, 18.888], [3.838, 3.905, 16.354], [3.71, 5.232, 22.492], [0.055, 5.392, 20.226], [8.976, 3.82, 22.976], [8.969, 5.195, 24.443], [3.408, 1.707, 19.521], [5.062, 7.332, 14.347], [8.977, 10.442, 24.453], [5.472, 10.443, 24.456], [5.47, 9.073, 22.983], [3.918, 5.311, 20.363], [3.719, 10.48, 22.499], [5.445, 9.111, 20.849], [0.224, 2.705, 22.694], [3.716, 6.483, 24.077], [1.973, 3.822, 22.98], [0.169, 0.101, 20.426], [0.224, 10.483, 22.495], [0.218, 7.957, 22.687], [5.476, 2.385, 24.503], [1.965, 7.635, 24.507], [9.31, 2.295, 17.467], [5.836, 7.419, 17.075], [5.83, 6.294, 20.194], [3.724, 1.236, 24.083], [5.424, 3.875, 20.846], [0.413, 7.306, 19.692], [2.203, 2.692, 16.946], [1.975, 2.385, 24.51], [5.47, 7.633, 24.505], [8.781, 1.243, 20.167], [8.608, 6.222, 19.431], [7.217, 6.486, 24.072], [5.083, 2.214, 17.1], [7.215, 5.231, 22.487], [6.432, 6.436, 15.427], [8.97, 9.073, 22.979], [0.224, 1.234, 24.083], [4.214, 9.499, 18.55], [1.96, 9.662, 20.743], [9.233, 8.077, 18.926], [7.226, 2.706, 22.689], [8.966, 7.635, 24.504], [6.929, 3.731, 18.688], [3.546, 6.971, 19.433], [1.968, 9.073, 22.98], [3.718, 7.956, 22.693], [5.635, 1.091, 20.43], [3.875, 4.129, 18.671], [1.969, 5.193, 24.454], [8.974, 2.386, 24.51], [9.06, 4.127, 20.894], [0.218, 6.487, 24.077], [4.403, 2.518, 12.164], [2.269, 0.9, 14.235], [7.213, 2.763, 16.46], [2.008, 4.394, 20.716], [0.8, 1.788, 19.82], [9.802, 10.215, 18.498], [5.66, 10.167, 16.178], [9.699, 9.716, 15.111], [0.251, 3.938, 15.849], [5.813, 4.668, 15.954], [5.028, 0.767, 13.991], [2.636, 5.849, 10.495], [2.139, 7.561, 17.426], [8.988, 6.689, 12.843], [3.405, 3.309, 14.464], [10.26, 2.706, 11.576]]}, "structure_after_r2SCAN": {"cell_angstrom": [10.5, 10.5, 30.0], "elements": "O Si O O O Si Si Si Si O O Si O O O O Si O O O O O O Si O Si O O O O O Si O O O O Si O O Si O O Si O Si Si O O O Si Si Si Si O Si Si O Si O O O Si Si O O O O O O O O O O Hf O O O Hf Hf Hf O O O Hf O O O O Hf Hf Hf Hf O Hf Hf O O O O O Hf Hf O O O Hf Hf Hf O O O O O O O Hf O O O O O O O Hf O O Hf Hf Hf O O Hf O O O O Hf O O O O O O Hf O Ba Ca O O O Ba O Ba O O Ba Ba Ca O Ba", "tags": "1001110111111100000110001101011101111010101110000101000111010000011100012222111221212111111121221122212122212222111211122112121221112211221122121111111111111111", "positions_angstrom": [[2.956, 6.874, 13.165], [4.524, 10.298, 6.153], [1.972, 4.996, 6.699], [3.377, 10.216, 10.344], [7.092, 5.751, 13.232], [5.819, 1.72, 12.79], [3.104, 3.962, 7.269], [10.042, 8.145, 15.268], [7.898, 10.274, 11.509], [1.158, 8.896, 10.055], [10.482, 7.675, 16.74], [1.9, 9.949, 11.044], [6.696, 0.824, 11.714], [9.157, 4.338, 13.175], [4.598, 0.019, 7.791], [3.506, 0.895, 5.49], [0.924, 6.164, 7.164], [7.426, 4.479, 6.546], [9.435, 8.549, 8.863], [0.566, 7.481, 14.1], [8.967, -0.187, 12.713], [1.912, 10.171, 7.095], [0.801, 6.593, 8.734], [9.848, 1.529, 6.497], [2.64, 8.885, 15.001], [9.578, 1.058, 18.167], [3.828, 8.836, 5.929], [8.066, 0.879, 14.968], [4.62, 3.964, 6.602], [6.825, 2.948, 13.334], [2.059, 9.146, 12.472], [0.074, 7.745, 9.693], [3.237, 8.404, 8.448], [7.473, 4.183, 11.117], [7.948, 8.649, 18.733], [2.268, 3.896, 12.088], [2.083, 8.122, 13.735], [7.57, 10.186, 7.746], [4.6, 5.081, 12.562], [2.565, 8.672, 6.973], [10.477, 1.674, 13.981], [9.697, 3.078, 6.904], [7.592, 4.271, 12.769], [7.402, 8.691, 11.376], [6.237, 7.835, 10.589], [2.15, 1.126, 6.373], [9.974, 0.565, 7.81], [9.91, 5.659, 6.78], [6.497, 2.114, 7.133], [4.574, 6.642, 12.998], [7.138, 0.727, 6.563], [9.397, 0.506, 14.19], [8.919, 4.444, 7.252], [8.658, 4.427, 8.871], [4.135, 9.626, 9.076], [7.256, 4.876, 9.678], [5.513, 8.845, 9.56], [3.722, 3.688, 12.708], [6.092, 4.233, 8.748], [1.262, 0.825, 11.381], [2.488, 2.455, 7.269], [8.942, 10.105, 8.629], [6.124, 3.7, 7.205], [1.508, 7.546, 6.49], [8.492, 1.073, 5.718], [6.924, 6.486, 9.93], [8.663, 0.201, 10.121], [10.202, 6.895, 10.957], [3.309, 4.565, 8.734], [6.03, 0.002, 5.617], [0.724, 1.404, 5.64], [5.055, 7.394, 11.62], [4.473, 2.625, 22.41], [6.223, 3.742, 22.691], [0.977, 5.152, 22.209], [6.217, 5.113, 24.16], [1.263, 4.487, 18.283], [7.927, 10.282, 20.016], [8.024, 4.778, 19.964], [7.976, 1.159, 23.8], [7.974, 10.402, 22.218], [8.594, 7.458, 14.921], [2.722, 10.363, 24.172], [6.044, 2.482, 18.785], [7.971, 7.876, 22.401], [9.754, 9.107, 20.559], [3.301, 5.354, 16.131], [7.959, 0.719, 18.036], [4.531, 10.404, 20.054], [6.024, 7.824, 18.826], [2.632, 2.983, 18.669], [4.44, 3.815, 16.119], [4.462, 5.153, 22.209], [0.775, 5.329, 19.969], [9.727, 3.741, 22.694], [9.72, 5.115, 24.161], [4.135, 1.676, 19.287], [5.255, 7.297, 14.286], [9.729, 10.363, 24.17], [6.224, 10.364, 24.174], [6.221, 8.994, 22.701], [4.648, 5.215, 20.09], [4.47, 10.401, 22.217], [6.161, 9.06, 20.586], [0.976, 2.626, 22.412], [4.467, 6.404, 23.794], [2.724, 3.743, 22.697], [0.9, -0.021, 20.137], [0.975, 10.403, 22.213], [0.97, 7.877, 22.404], [6.227, 2.306, 24.22], [2.716, 7.556, 24.224], [10.003, 2.18, 17.135], [6.257, 7.43, 16.879], [6.549, 6.184, 19.882], [4.475, 1.156, 23.8], [6.167, 3.78, 20.567], [1.109, 7.25, 19.426], [2.832, 2.59, 16.733], [2.726, 2.305, 24.228], [6.222, 7.553, 24.222], [9.522, 1.148, 19.863], [9.332, 6.117, 19.179], [7.969, 6.406, 23.79], [5.753, 2.165, 16.841], [7.966, 5.152, 22.205], [6.759, 6.455, 15.246], [9.722, 8.994, 22.697], [0.976, 1.154, 23.801], [4.832, 9.448, 18.332], [2.694, 9.574, 20.479], [9.89, 7.98, 18.691], [7.978, 2.627, 22.407], [9.717, 7.556, 24.221], [7.663, 3.651, 18.397], [4.215, 6.898, 19.256], [2.72, 8.994, 22.698], [4.469, 7.876, 22.41], [6.367, 1.024, 20.152], [4.574, 4.06, 18.391], [2.72, 5.114, 24.171], [9.725, 2.306, 24.227], [9.8, 4.037, 20.618], [0.97, 6.408, 23.794], [4.622, 2.519, 11.99], [2.496, 0.862, 14.203], [7.868, 2.758, 16.16], [2.73, 4.3, 20.455], [1.524, 1.665, 19.54], [10.519, 10.11, 18.203], [6.086, 10.151, 15.972], [10.111, 9.727, 14.996], [0.93, 3.995, 15.663], [6.362, 4.635, 15.753], [5.178, 0.794, 13.903], [2.752, 5.992, 10.451], [2.788, 7.537, 17.25], [9.15, 6.709, 12.767], [3.671, 3.307, 14.284], [10.486, 2.843, 11.427]]}, "run_times": ["melt and quench of 2 cells with the learned potential PET-MAD, 64 runs (160 atoms): 2,040 to 4,809 s each on 4 vCPUs (AMD EPYC, Intel Xeon).", "r²SCAN relaxation, 128 runs (160 atoms): 93 to 1,182 s each on 16 vCPUs (AMD EPYC, Intel Xeon).", "HSE06 single point, 4 runs (160 atoms): 399 to 710 s each on 16 vCPUs (AMD EPYC, Intel Xeon)."]}